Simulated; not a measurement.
{"formula": "Ba2YInS5", "space_group": "Cmc2_1", "property": "spin–orbit splittings at the band edges", "method": {"name": "r²SCAN with spin–orbit coupling", "program": "dft", "known_error": "In our tests on 11 semiconductors with no atom heavier than tellurium, r²SCAN's split-off energies were typically 5% under the measured ones (in Carrier and Wei, arXiv:cond-mat/0403409), while its gaps are usually too narrow, and its spin splittings have had only one test against measurement (Sakano et al., arXiv:1205.3005)."}, "notes": ["The bands, and so the gap, were made self-consistent with spin–orbit coupling, with no atom moved.", "The remaining notes are on the crystal's structure and ground state.", "The gap in r²SCAN+rVV10 is typically 20 to 30% too narrow, by our tests."], "caution": "Some of these results are doubtful; see the notes after them.", "structure": {"cell": {"a": 4.12, "b": 17.97, "c": 12.887}, "sites": [["Ba", "4a", 0, 0.115, 0], ["Ba", "4a", 0, 0.1343, 0.3705], ["Y", "4a", 0, 0.2121, 0.6645], ["In", "4a", 0, 0.4518, 0.2411], ["S", "4a", 0, 0.0508, 0.6323], ["S", "4a", 0, 0.2893, 0.0269], ["S", "4a", 0, 0.3154, 0.3087], ["S", "4a", 0, 0.3581, 0.6821], ["S", "4a", 0, 0.4944, 0.9116]], "relaxed_in": "r²SCAN+rVV10", "starting_structure": "a calculated one from the Alexandria database"}, "values": {"r²SCAN_gap_without_the_coupling_eV": 2.16, "r²SCAN_gap_with_the_coupling_eV": 2.14, "valence_top_at": "Γ", "conduction_bottom_at": "Γ", "valence_spin_splitting_meV": 0, "valence_spin_splitting_coefficient_α_eV_Å": "under 0.05", "conduction_spin_splitting_meV": 0, "conduction_spin_splitting_coefficient_α_eV_Å": "under 0.05"}, "ground_state": {"method": "r²SCAN+rVV10", "program": "dft", "energy_above_hull_meV_per_atom": 5, "magnetic_order": "none"}, "notes_on_the_results": {"notes": ["Without the coupling, the valence edge at Γ has three levels within 105 meV. With it, the second pair of levels there lies 85 meV lower than the first, and the third 158 meV lower. The closest fit to one threefold level has a split-off energy of 91 meV. That doesn't count as a value, since without the coupling another level lies only 67 meV beyond them, and may be among those pairs.", "Without the coupling, the conduction edge isn't a threefold level that lies clear of the other bands, so it gets no split-off energy.", "Spins at the valence edge: the band's two branches lie within 1 meV of each other. Near Γ they have no splitting that is linear in k, or one with a coefficient under 0.05 eV Å. The fit gives about 0.047, which is too small to be resolved here.", "Spins at the conduction edge: the band's two branches lie within 1 meV of each other. Near Γ they have no splitting that is linear in k, or one with a coefficient under 0.05 eV Å. The fit gives about 0.042, which is too small to be resolved here."]}, "run_times": {"this_property": ["r²SCAN single point (18 atoms, 20 k-points): 20 s on 4 vCPUs (AMD EPYC).", "r²SCAN single point (18 atoms, 120 k-points): 22 s on 16 vCPUs (AMD EPYC).", "r²SCAN single point with band energies (18 atoms, 20 k-points, bands at 48 k-points): 25 s on 16 vCPUs (AMD EPYC).", "r²SCAN single point with band energies (18 atoms, 20 k-points, bands at 4 k-points): 21 s on 4 vCPUs (AMD EPYC).", "r²SCAN+SOC single point with band energies (18 atoms, 20 k-points, with a search for the band edges over many further k-points): 1.7 min on 16 vCPUs (AMD EPYC).", "Together these used 42 vCPU-minutes."]}}